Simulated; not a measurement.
{"formula": "YScZn2Sn2", "space_group": "P6_3/mmc", "property": "phonon-limited electrical resistivity", "method": {"name": "Harmonic phonons and their coupling to the electrons by linear response in r²SCAN, without spin–orbit coupling, and then the Boltzmann equation, whose result our own script scales to the converged plasma energy", "program": "dft", "known_error": "In our tests it gave 0.35 to 1.6 times the measured resistivities of 37 compounds, and typically 0.85 times."}, "notes": ["Y and Sc are ordered here on sites with like surroundings, over which a real sample may mix them at random. The resistivity is the ordered model's. Scattering by disorder is left out, and can far outweigh the phonons', so the disordered alloy's may be many times higher.", "The mesh of phonons stands for a supercell 13 Å wide. The electrons' smearing of 0.4 eV, with which the phonons were calculated, can hide a weak charge-density wave. For the sums over the Fermi surface, the phonons and their coupling were interpolated onto a much denser mesh.", "The resistivity that is given without an axis is the inverse of the conductivity's mean over directions, the mean free path is a mean too, and the plasma energy a root mean square.", "The wire is a square one along the best of three directions at right angles, whose walls scatter every electron diffusely. Wires in other directions may differ: in our two tests on cubic metals, they gave up to 7% more in NiAl, and about twice as much in ReO₃.", "In our tests on 20 superconductors, λ in r²SCAN was typically 1.5 times the value inferred from experiment."], "caution": "Some of these results are doubtful; see the notes after them.", "values": {"resistivity_300K_microohm_cm": 27, "resistivity_by_axis_300K_microohm_cm": {"a": 22, "c": 49}, "resistivity_rise_300K_percent_per_K": 0.36, "resistivity_77K_microohm_cm": 4.4, "resistivity_of_8nm_wire_along_best_of_three_axes_300K_microohm_cm": 61, "current_weighted_mean_free_path_300K_nm": 19, "drude_lifetime_300K_fs": 34, "electronic_thermal_conductivity_by_wiedemann_franz_300K_W_per_m_K": 27, "plasma_energy_eV": 2.3, "plasma_energy_by_axis_eV": {"a": 2.5, "c": 1.8}, "root_mean_square_fermi_speed_1e6_m_per_s": 0.53, "states_of_both_spins_at_fermi_level_per_eV_per_atom": 0.16, "electron_phonon_coupling_lambda": 0.12, "transport_electron_phonon_coupling": 0.12, "phonon_energy_below_which_half_of_the_transport_coupling_lies_meV": 17, "phonon_energy_below_which_half_of_the_resistivity_at_77K_lies_meV": 14}, "structure": {"cell": {"a": 4.387, "c": 15.775}, "sites": [["Y", "2a", 0, 0, 0], ["Sc", "2b", 0, 0, 0.25], ["Zn", "4f", "1/3", "2/3", 0.1672], ["Sn", "4f", "1/3", "2/3", 0.6179]], "relaxed_in": "r²SCAN", "starting_structure": "a calculated one from the Open Quantum Materials Database"}, "ground_state": {"method": "r²SCAN", "program": "dft", "energy_above_hull_meV_per_atom": 0, "magnetic_order": "none"}, "notes_on_the_results": {"notes": ["In μΩ cm, the resistivity is 1207 times the transport coupling, λ_tr, over the square of the plasma energy in eV, times 0.96 for how fully 300 K excites the phonons, and times 1.00 for the rest: the current favours the states that scatter least, and the bands change within kT of the Fermi level. The rise with temperature and the value at 77 K are by Ziman's formula, which at 77 K lay 10 to 80% above the full Boltzmann equation in our tests.", "The mean free path isn't scaled to the converged plasma energy, and its convergence with the mesh for the Fermi surface wasn't checked. With an eighth of the points on the mesh for the Fermi surface, the resistivity comes out within 1%, and the wire's differs by under 1%. The full mesh's density of states is within 3% of the converged one. The phonons' own mesh wasn't refined. The phonons were calculated directly at none of the wavevectors that would double the primitive cell, so an instability there could be missed."]}, "run_times": {"this_property": ["r²SCAN single point, 2 runs (12 atoms): 10 s (54 k-points) and 31 s (484 k-points) on 4 vCPUs (Intel Xeon).", "r²SCAN relaxation (12 atoms, 243 k-points, 2 steps): 12 s on 16 vCPUs (Intel Xeon).", "r²SCAN DFPT electron–phonon coupling with its ground state, Boltzmann resistivity and Eliashberg equations (12 atoms, 243 k-points, 9-point q-mesh, 4,608-point fine k- and q-mesh): 77 min on 60 vCPUs (Intel Xeon).", "Together these used 77 vCPU-hours."]}}